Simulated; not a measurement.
{"formula": "Ba2Ag4AuZn3", "space_group": "P-4m2", "property": "electric field gradients and quadrupole couplings", "method": {"name": "r²SCAN", "program": "dft", "known_error": "These runs use's own PAW data, which differ from the ground state's."}, "notes": ["The gradients are for atoms at rest. Vzz is the tensor's principal value of largest size. A coupling is the size of eQVzz/h, for the isotope's tabulated quadrupole moment Q (Stone, IAEA, INDC(NDS)-0833, 2021). A site's number counts its element's sites in the structure's order.", "Spin–orbit coupling is left out, which can move the gradients at and beside Au. In our tests it moved some heavy elements' by next to nothing, and Bi's in Bi₂Se₃ by over half."], "caution": "Some of these results are doubtful; see the notes after them.", "structure": {"cell": {"a": 4.799, "c": 10.253}, "sites": [["Ba", "2g", 0, 0.5, 0.2533], ["Ag", "1a", 0, 0, 0], ["Ag", "1b", 0.5, 0.5, 0], ["Ag", "2g", 0, 0.5, 0.6345], ["Au", "1c", 0.5, 0.5, 0.5], ["Zn", "1d", 0, 0, 0.5], ["Zn", "2g", 0, 0.5, 0.8905]], "relaxed_in": "r²SCAN", "starting_structure": "a calculated one from the Alexandria database"}, "values": {"sites": {"Ba": {"Vzz_1e21_V_per_m2": -1.52, "asymmetry": 0.93, "isotope": "137Ba", "quadrupole_coupling_size_MHz": 8.66, "highest_NQR_line_MHz": 4.91}, "Ag1": {"Vzz_1e21_V_per_m2": 9.16, "asymmetry": 0.0}, "Ag2": {"Vzz_1e21_V_per_m2": 9.66, "asymmetry": 0.0}, "Ag3": {"Vzz_1e21_V_per_m2": 4.54, "asymmetry": 0.59}, "Au": {"Vzz_1e21_V_per_m2": 12.1, "asymmetry": 0.0, "Vzz_axis": "along c", "isotope": "197Au", "quadrupole_coupling_size_MHz": 160, "highest_NQR_line_MHz": 80.1}, "Zn1": {"Vzz_1e21_V_per_m2": 1.82, "asymmetry": 0.0, "isotope": "67Zn", "quadrupole_coupling_size_MHz": 5.38, "highest_NQR_line_MHz": 1.61}, "Zn2": {"Vzz_1e21_V_per_m2": -0.88, "asymmetry": 0.4, "isotope": "67Zn", "quadrupole_coupling_size_MHz": 2.6, "highest_NQR_line_MHz": 0.756}}}, "ground_state": {"method": "r²SCAN", "program": "dft", "energy_above_hull_meV_per_atom": 75, "magnetic_order": "none"}, "notes_on_the_results": {"notes": ["By Löwdin's projections in the DFT code, Au's d orbitals hold 9.79 electrons, and dxy + dx²−y² − (dxz + dyz)/2 − dz² is 0.00, with z along the axis of Vzz. These counts move charge from anions to cations, so they compare only between sites with like neighbours, and to about 0.03 electron. A positive imbalance makes Vzz more positive, but uneven p orbitals, which aren't counted, often outweigh it.", "The gradient at Au is less sure than the known error says. Those of linear gold(I) were 11 to 38% too small, and those of square-planar gold(III) up to 1.9 mm/s off, most of all where the measured one is near zero.", "At Ba, Ag1, Ag2, Ag3, Zn1 and Zn2, a coarser mesh of k-points may change the gradient by up to a quarter, or by 0.04 × 10²¹ V/m² where it is small.", "Where the asymmetry is near 1, Vzz's sign and axis say little."]}, "run_times": {"this_property": ["r²SCAN single point with electric field gradients (10 atoms, 1,690 k-points): 2.4 min on 4 vCPUs (Intel Xeon).", "r²SCAN single point with electric field gradients on a coarser k-mesh as a check (10 atoms, 784 k-points): 54 s on 4 vCPUs (Intel Xeon).", "r²SCAN single point (10 atoms, 384 k-points): 48 s on 4 vCPUs (AMD EPYC).", "Together these used 16 vCPU-minutes."]}}